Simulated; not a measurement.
{"formula": "IrPdSn4", "space_group": "P4/mmm", "property": "orbital make-up of the electronic states", "method": {"name": "r²SCAN, with Löwdin's projections of the states", "program": "our DFT code", "known_error": "In our tests on 61 crystals, our DFT code and VASP agreed within 0.05 eV on a centre and 1 point on a share nine times in ten, but another choice of orbitals often changes a share by 10 to 60% of itself, and typically moves a centre by 0.1 eV, or by 0.3 for an early metal's d and 0.7 for a metal's p."}, "notes": ["Our DFT code projects the states on free atoms' orbitals, made orthogonal by Löwdin's method, and our own script averages over energy, so counts and shares are approximate.", "A shell's centre is the mean energy of the middle 80% of its filled states, over all its element's atoms, and its marks are the means around their 10% and 90% points. Its count includes its share of the bonds, so a formally empty shell has one too.", "Energies are from the Fermi level, and states are counted down to −12 eV, or −17 for Sn 5s and Sn 5p. A shell may have gaps between its marks, so its centre is a mean and needn't be a level. Weight in a distant band can pull a mark far out, and the centre too.", "Densities of states are of both spins, and are converged to about 5%, except beside narrow peaks and in dips. Those at the Fermi level are averaged over about 0.1 eV, so beside a steep edge they take in its tail.", "The rest of the states lies in shells that aren't named, such as most elements' outer s, or in no orbital, as between the atoms. Most metals' empty p shells aren't projected on, so their neighbours' counts and shares take in part of that weight.", "These states are calculated without spin–orbit coupling, which would split Ir 5d and Sn 5p."], "structure": {"cell": {"a": 4.538, "c": 6.396}, "sites": [["Ir", "1a", 0, 0, 0], ["Pd", "1d", 0.5, 0.5, 0.5], ["Sn", "4i", 0, 0.5, 0.2467]], "relaxed_in": "r²SCAN", "starting_structure": "a calculated one from the Alexandria database"}, "values": {"filled_shells": {"Ir 5d": {"electrons_per_atom": 8.2, "centre_eV": -2.98, "lower_mark_eV": -5.3, "upper_mark_eV": -1.3}, "Pd 4d": {"electrons_per_atom": 9.3, "centre_eV": -3.94, "lower_mark_eV": -5.5, "upper_mark_eV": -2.6}, "Sn 5s": {"electrons_per_atom": 1.4, "centre_eV": -7.75, "lower_mark_eV": -10.4, "upper_mark_eV": -2.3}, "Sn 5p": {"electrons_per_atom": 2.5, "centre_eV": -3.83, "lower_mark_eV": -8.2, "upper_mark_eV": -0.8}}, "states_at_the_fermi_level_per_eV_per_atom": 0.31, "mean_states_per_eV_per_atom_in_ranges_from_the_fermi_level": {"−1.5 to 0 eV": 0.45, "−0.3 to 0 eV": 0.29, "0 to 0.3 eV": 0.31, "0 to 1.5 eV": 0.42}, "shares_at_the_fermi_level_percent": {"Sn 5p": 50, "Sn 5s": 18, "Ir 5d": 16, "Pd 4d": 9, "the rest": 7}, "states_at_the_fermi_level_per_eV_per_atom_of_its_element": {"Ir 5d": 0.29, "Pd 4d": 0.16, "Sn 5s": 0.083, "Sn 5p": 0.23}}, "ground_state": {"method": "r²SCAN", "program": "our DFT code", "energy_above_hull_meV_per_atom": 0, "magnetic_order": "none"}, "notes_on_the_results": {"notes": ["Within 1.5 eV of the Fermi level the density of states, per eV and atom and averaged over about 0.1 eV, is highest (0.69) at −1.30 eV. Within 1.5 eV of the Fermi level it is lowest (0.27) at −0.15 eV."]}, "run_times": {"this_property": ["Our DFT code, r²SCAN single point with density of states (6 atoms, 384 k-points, 2,475-point k-mesh for the density of states): 43 s on 4 vCPUs (AMD EPYC)."]}}